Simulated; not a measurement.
{"formula": "Cu3HfS4", "space_group": "Amm2", "property": "orbital make-up of the electronic states", "method": {"name": "r²SCAN, with Löwdin's projections of the states", "program": "our DFT code", "known_error": "In our tests on 61 crystals, our DFT code and VASP agreed within 0.05 eV on a centre and 1 point on a share nine times in ten, but another choice of orbitals often changes a share by 10 to 60% of itself, and typically moves a centre by 0.1 eV, or by 0.3 for an early metal's d and 0.7 for a metal's p."}, "notes": ["Our DFT code projects the states on free atoms' orbitals, made orthogonal by Löwdin's method, and our own script averages over energy, so counts and shares are approximate.", "A shell's centre is the mean energy of the middle 80% of its filled states, over all its element's atoms, and its marks are the means around their 10% and 90% points. Its count includes its share of the bonds, so a formally empty shell has one too.", "Energies are from the Fermi level, and states are counted down to −12 eV, or −17 for Hf 5d and S 3p. A shell may have gaps between its marks, so its centre is a mean and needn't be a level. Weight in a distant band can pull a mark far out, and the centre too.", "Densities of states are of both spins, and are converged to about 5%, except beside narrow peaks and in dips. Those at the Fermi level are averaged over about 0.1 eV, so beside a steep edge they take in its tail.", "The rest of the states lies in shells that aren't named, such as most elements' outer s, or in no orbital, as between the atoms. Most metals' empty p shells aren't projected on, so their neighbours' counts and shares take in part of that weight.", "These states are calculated without spin–orbit coupling, which would split Hf 5d."], "structure": {"cell": {"a": 3.723, "b": 8.407, "c": 9.138}, "sites": [["Cu", "2a", 0, 0, 0], ["Cu", "4e", 0.5, 0.2095, 0.2969], ["Hf", "2a", 0, 0, 0.6523], ["S", "2b", 0.5, 0, 0.4617], ["S", "2b", 0.5, 0, 0.858], ["S", "4d", 0, 0.2042, 0.1605]], "relaxed_in": "r²SCAN", "starting_structure": "a calculated one from the Alexandria database"}, "values": {"filled_shells": {"Cu 3d": {"electrons_per_atom": 9.6, "centre_eV": -2.22, "lower_mark_eV": -4.1, "upper_mark_eV": -0.8}, "Hf 5d": {"electrons_per_atom": 2.7, "centre_eV": null, "lower_mark_eV": null, "upper_mark_eV": -0.9}, "S 3p": {"electrons_per_atom": 4.8, "centre_eV": -3.75, "lower_mark_eV": -5.8, "upper_mark_eV": -0.7}}, "states_at_the_fermi_level_per_eV_per_atom": 0.5, "mean_states_per_eV_per_atom_in_ranges_from_the_fermi_level": {"−1.5 to 0 eV": 0.94, "−0.3 to 0 eV": 0.69, "0 to 0.3 eV": 0.34, "0 to 1.5 eV": 0.12}, "shares_at_the_fermi_level_percent": {"S 3p": 50, "Cu 3d": 43, "Hf 5d": 3, "the rest": 4}, "states_at_the_fermi_level_per_eV_per_atom_of_its_element": {"Cu 3d": 0.57, "Hf 5d": 0.13, "S 3p": 0.5}}, "ground_state": {"method": "r²SCAN", "program": "our DFT code", "energy_above_hull_meV_per_atom": 43, "magnetic_order": "none"}, "notes_on_the_results": {"notes": ["Part of Hf 5d lies far down, among the s bands, which pull its lower mark down to −11.8 eV, and can pull its centre too, which comes out at −4.34 eV, so neither is given as a value.", "Within 1.5 eV of the Fermi level the density of states, per eV and atom and averaged over about 0.1 eV, is highest (1.24) at the lower end of that range. Unaveraged, it is under 0.002, as in a gap or a very light band, from about +0.58 to +1.13 eV."]}, "run_times": {"this_property": ["Our DFT code, r²SCAN single point with density of states (8 atoms, 360 k-points, 2,178-point k-mesh for the density of states): 38 s on 16 vCPUs (AMD EPYC)."]}}